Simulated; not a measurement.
{"series": "Cr through openings in monolayer 1T-PtS₂", "what_changes": "the opening", "about": "These values are gathered from the members' own records, and the series may have further members that aren't given here. A pair of members is compared in the methods that have both. The methods disagree on it if two put it in opposite orders, each by more than any stated margin, and it's otherwise too close to tell if one is within that margin. Signs are counted likewise. A percentage is null where the mean size is within the margin. Agreement between methods doesn't show that they're right.", "quantities": [{"quantity": "the barrier for one neutral atom to pass through, from where it lands on the upper face (0 where it falls into the opening; a low one can hide a deep trap, as it leaves out the energy to get away), in eV", "methods_and_checks": ["Plane-wave PAW DFT in our DFT code, on a neutral, free-standing sheet. r²SCAN+rVV10 (in TaS₂ and NbS₂, rev-vdW-DF2) relaxed the minima and paths, which the learned potential PET-MAD-S 1.6 proposed, and the other functionals are single points at its structures. The barriers are unchecked, as we found no measured one for a metal's passage through a known opening. Against related measurements, mostly on supported sheets or bulk crystals, r²SCAN+rVV10 missed two of our marks. Taking a top under the free atom's energy plus 0.3 eV as passable, it gave 4 of 5 reported outcomes (3 of them inferred with DFT's help), but not the only one that was blocked, Au at bilayer silica. For K on graphene it gave a binding 46% (0.46 eV) stronger, and a height just over 7% lower, than those on graphite, against marks of 25% and 7%. It met our marks on 6 bond lengths in graphene's holes (1.2% off on average; 4 are EXAFS fits of N-doped carbon powders) and on adatoms' sites and magnetism (5 of 6 right, but not Co's site). The search can miss a lower path or minimum. A second one, with other random starts and twice the effort, moved 5 of 58 random cases' barriers by over 0.1 eV: one down by 0.4 eV (53%), and four up by 8 to 14%. Another learned potential led DFT to a barrier over 0.1 eV lower in 2 of 27 (by 4 to 5%), and to such a deeper minimum in 1 of 28 (by 7% of its binding). Cells about twice as large moved 10 barriers by 0.05 eV on average (1.5% of their mean, but 45% of the smallest), and their binding energies by up to 7%, though the cases that depend most on the k-mesh weren't among them. In 4 cases VASP, on the same structures, differed by up to 0.02 eV in the barrier (at most 8%) and up to 0.13 eV in the binding energy (29% of that one)."], "members": [{"member": "no defect", "note": "A trap lies on the path, out of which the atom has to climb about 2.2 eV in r²SCAN+rVV10, more than the barrier from above. In r²SCAN+rVV10 the cell's moment is 6 μB at the upper landing and 2 at the top, so the barrier assumes that the spin changes freely on the way.", "r²SCAN+rVV10": 1.58, "HSE06+rVV10": 2.09, "rev-vdW-DF2": 1.05, "RPBE": 1.36}, {"member": "one S vacancy in the upper face", "note": "On the way from below the atom meets a trap, out of which it has to climb about 2.8 eV in r²SCAN+rVV10, more than the barrier from that side. In r²SCAN+rVV10 the cell's moment is 4 μB at the upper landing and 2 at the top, so the barrier assumes that the spin changes freely on the way.", "r²SCAN+rVV10": 2.12, "HSE06+rVV10": 2.49, "rev-vdW-DF2": 1.81, "RPBE": 1.94}, {"member": "two S vacancies, one in each face and as close as they can be", "note": "A trap lies on the path, out of which the atom has to climb about 1.6 eV in r²SCAN+rVV10, more than the barrier from above. The highest hop stays outside the sheet, on one face, so the crossing itself is easier than the barrier. In r²SCAN+rVV10 the opening holds the atom 1.7 eV more tightly than the perfect sheet does, so getting away costs more than passing. The finer k-mesh moved r²SCAN+rVV10's barrier from 0.51 to 0.36 eV, so it probably depends on the cell's size too. ", "r²SCAN+rVV10": 0.36, "HSE06+rVV10": 0.4, "rev-vdW-DF2": 0.34, "RPBE": 0.28}], "agreement": {"margin": 0.1, "all methods": {"on_each_member's_sign": {"agree": 3, "disagree": 0}, "on_each_pair's_order": {"agree": 3, "disagree": 0}}, "HSE06+rVV10 against r²SCAN+rVV10": {"on_each_member's_sign": {"agree": 3, "disagree": 0}, "on_each_pair's_order": {"agree": 3, "disagree": 0}, "mean_difference": 0.307, "mean_absolute_difference_as_percent_of_the_mean_size": 22.7, "mean_absolute_difference_in_changes_between_members_as_percent_of_their_mean_size": 26.7}, "rev-vdW-DF2 against r²SCAN+rVV10": {"on_each_member's_sign": {"agree": 3, "disagree": 0}, "on_each_pair's_order": {"agree": 3, "disagree": 0}, "mean_difference": -0.287, "mean_absolute_difference_as_percent_of_the_mean_size": 21.2, "mean_absolute_difference_in_changes_between_members_as_percent_of_their_mean_size": 29.0}, "RPBE against r²SCAN+rVV10": {"on_each_member's_sign": {"agree": 3, "disagree": 0}, "on_each_pair's_order": {"agree": 3, "disagree": 0}, "mean_difference": -0.16, "mean_absolute_difference_as_percent_of_the_mean_size": 11.8, "mean_absolute_difference_in_changes_between_members_as_percent_of_their_mean_size": 8.0}}}, {"quantity": "the atom's binding energy in the deepest minimum that was found at the opening with the sheet's atoms in their places, from the free atom (positive where it binds), in eV", "methods_and_checks": ["Plane-wave PAW DFT in our DFT code, on a neutral, free-standing sheet. r²SCAN+rVV10 (in TaS₂ and NbS₂, rev-vdW-DF2) relaxed the minima and paths, which the learned potential PET-MAD-S 1.6 proposed, and the other functionals are single points at its structures. The barriers are unchecked, as we found no measured one for a metal's passage through a known opening. Against related measurements, mostly on supported sheets or bulk crystals, r²SCAN+rVV10 missed two of our marks. Taking a top under the free atom's energy plus 0.3 eV as passable, it gave 4 of 5 reported outcomes (3 of them inferred with DFT's help), but not the only one that was blocked, Au at bilayer silica. For K on graphene it gave a binding 46% (0.46 eV) stronger, and a height just over 7% lower, than those on graphite, against marks of 25% and 7%. It met our marks on 6 bond lengths in graphene's holes (1.2% off on average; 4 are EXAFS fits of N-doped carbon powders) and on adatoms' sites and magnetism (5 of 6 right, but not Co's site). The search can miss a lower path or minimum. A second one, with other random starts and twice the effort, moved 5 of 58 random cases' barriers by over 0.1 eV: one down by 0.4 eV (53%), and four up by 8 to 14%. Another learned potential led DFT to a barrier over 0.1 eV lower in 2 of 27 (by 4 to 5%), and to such a deeper minimum in 1 of 28 (by 7% of its binding). Cells about twice as large moved 10 barriers by 0.05 eV on average (1.5% of their mean, but 45% of the smallest), and their binding energies by up to 7%, though the cases that depend most on the k-mesh weren't among them. In 4 cases VASP, on the same structures, differed by up to 0.02 eV in the barrier (at most 8%) and up to 0.13 eV in the binding energy (29% of that one)."], "members": [{"member": "no defect", "note": "In its deepest minimum the guest has taken the site of one Pt, which it has pushed 1.8 Å away. That minimum still counts, as that atom keeps at least half of its bonds.", "r²SCAN+rVV10": 2.74, "HSE06+rVV10": 2.08, "rev-vdW-DF2": 3.02, "RPBE": 2.49}, {"member": "one S vacancy in the upper face", "note": "In r²SCAN+rVV10 a minimum with an atom of the sheet out of its place lies 0.68 eV deeper.", "r²SCAN+rVV10": 3.33, "HSE06+rVV10": 3.23, "rev-vdW-DF2": 3.21, "RPBE": 2.5}, {"member": "two S vacancies, one in each face and as close as they can be", "note": "In r²SCAN+rVV10 a minimum with an atom of the sheet out of its place lies 0.92 eV deeper. The finer k-mesh moved r²SCAN+rVV10's barrier from 0.51 to 0.36 eV, so it probably depends on the cell's size too. ", "r²SCAN+rVV10": 3.65, "HSE06+rVV10": 3.05, "rev-vdW-DF2": 3.87, "RPBE": 3.12}], "agreement": {"margin": 0.1, "all methods": {"on_each_member's_sign": {"agree": 3, "disagree": 0}, "on_each_pair's_order": {"agree": 1, "disagree": 1, "too_close_to_tell": 1}}, "HSE06+rVV10 against r²SCAN+rVV10": {"on_each_member's_sign": {"agree": 3, "disagree": 0}, "on_each_pair's_order": {"agree": 2, "disagree": 1}, "mean_difference": -0.453, "mean_absolute_difference_as_percent_of_the_mean_size": 14.0, "mean_absolute_difference_in_changes_between_members_as_percent_of_their_mean_size": 61.5}, "rev-vdW-DF2 against r²SCAN+rVV10": {"on_each_member's_sign": {"agree": 3, "disagree": 0}, "on_each_pair's_order": {"agree": 3, "disagree": 0}, "mean_difference": 0.127, "mean_absolute_difference_as_percent_of_the_mean_size": 6.4, "mean_absolute_difference_in_changes_between_members_as_percent_of_their_mean_size": 44.0}, "RPBE against r²SCAN+rVV10": {"on_each_member's_sign": {"agree": 3, "disagree": 0}, "on_each_pair's_order": {"agree": 2, "disagree": 0, "too_close_to_tell": 1}, "mean_difference": -0.537, "mean_absolute_difference_as_percent_of_the_mean_size": 16.6, "mean_absolute_difference_in_changes_between_members_as_percent_of_their_mean_size": 63.7}}}]}